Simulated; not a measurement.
{"material": "amorphous W₇₄P₁₈Pt₈", "nominal_atomic_percent": {"P": 18.0, "Pt": 8.0, "W": 74.0}, "how_its_cells_were_made": "The learned potential PET-MAD-S 1.6 cooled 6 melts of about 100 atoms (starting temperature 2900 to 3600 K) at 32 to 40 K/ps, with its pressure corrected to DFT's, to 45% of their starting temperature, and then to 300 K in a few ps. VASP, in r²SCAN at one k-point, without spin, then relaxed each glass's atoms and volume at 0 K. So fast a quench leaves more disorder than a real glass has, and the composition may really crystallise or unmix.", "cell": "Number 3 of 6. One cell's values scatter about the glass's.", "atoms_in_the_cell": {"P": 18, "Pt": 8, "W": 74}, "structure": {"method": "A learned potential's quench, relaxed in r²SCAN by VASP.", "cubic_cell_side_angstrom": 11.588, "positions_angstrom": {"P": [[8.33, 1.91, 9.45], [11.0, 1.99, 7.41], [3.59, 7.05, 8.07], [10.25, 7.65, 8.3], [7.1, 8.7, 7.63], [8.07, 0.92, 1.61], [4.48, 2.83, 2.55], [2.46, 5.69, 3.6], [2.21, 1.6, 10.09], [5.75, 6.06, 1.62], [6.29, 6.37, 9.71], [1.15, 9.27, 7.01], [5.66, 9.93, 10.13], [7.52, 2.33, 5.76], [5.74, 6.26, 5.43], [11.5, 11.33, 0.75], [4.11, 3.09, 7.09], [9.24, 5.16, 4.22]], "Pt": [[2.85, 1.32, 3.57], [9.99, 2.99, 1.98], [9.07, 8.58, 3.75], [9.61, 9.98, 8.33], [2.71, 8.31, 3.53], [7.52, 3.17, 0.84], [8.1, 8.21, 1.29], [0.3, 9.0, 0.69]], "W": [[5.83, 8.73, 5.14], [0.06, 9.08, 3.35], [6.98, 10.13, 3.02], [1.65, 10.64, 4.93], [9.67, 5.85, 1.9], [10.17, 7.08, 11.19], [11.18, 5.47, 9.23], [3.31, 6.13, 1.32], [5.34, 10.39, 7.49], [3.41, 6.32, 5.82], [7.42, 4.67, 6.17], [5.2, 8.31, 2.51], [0.03, 1.06, 2.91], [2.61, 3.72, 5.31], [6.91, 3.93, 9.71], [5.3, 2.62, 4.86], [2.16, 3.68, 2.24], [6.15, 1.93, 7.77], [1.39, 6.82, 10.63], [0.81, 1.72, 5.31], [4.3, 3.07, 9.6], [9.2, 3.53, 7.9], [5.79, 0.87, 2.51], [7.6, 5.81, 0.12], [4.65, 10.62, 0.96], [10.66, 8.6, 5.93], [0.43, 9.15, 9.5], [2.84, 8.51, 0.45], [0.72, 6.77, 2.03], [3.62, 1.57, 0.55], [8.81, 0.79, 7.11], [9.72, 9.9, 10.96], [7.29, 10.59, 0.33], [3.94, 6.07, 10.3], [11.42, 11.29, 7.0], [7.28, 6.46, 3.43], [1.06, 7.02, 7.58], [0.05, 4.45, 3.78], [0.12, 4.67, 0.62], [5.35, 5.16, 7.83], [2.35, 10.98, 8.15], [3.54, 8.97, 9.49], [0.76, 6.77, 4.9], [6.3, 0.12, 5.41], [7.42, 11.24, 9.17], [9.63, 10.6, 2.05], [3.39, 8.98, 6.35], [8.35, 0.94, 3.92], [4.98, 4.01, 0.52], [2.06, 10.91, 10.99], [2.32, 4.03, 10.97], [4.35, 0.35, 9.5], [4.77, 4.97, 3.57], [7.47, 3.63, 3.4], [5.6, 7.96, 11.48], [6.26, 1.41, 10.97], [2.14, 10.75, 2.13], [8.01, 7.31, 5.91], [0.03, 2.96, 9.6], [9.5, 4.06, 10.91], [8.27, 10.07, 5.94], [0.82, 1.95, 0.53], [0.38, 4.21, 6.74], [11.5, 0.27, 9.62], [7.8, 8.39, 10.0], [2.47, 4.78, 8.24], [3.64, 0.68, 6.12], [10.07, 5.86, 6.41], [9.9, 2.9, 5.05], [1.98, 2.05, 7.78], [8.49, 6.05, 8.77], [9.58, 1.15, 11.37], [10.35, 11.16, 4.61], [4.24, 10.52, 3.89]]}}, "density": {"method": "The volume that VASP's r²SCAN gave after the learned potential's quench.", "known_error": "Against 31 measured amorphous metals it was 3% high on average, and its root-mean-square error in a change was 9%.", "g_per_cm3": 16.8}, "resistivity": {"method": "Calculated by the Kubo–Greenwood formula, in r²SCAN without spin, by our plane-wave PAW DFT code, at 500 eV on a shifted 3×3×3 mesh. The formula's delta function is broadened to a half-width of 0.1 eV at 1/e of its height. The conductivity is averaged over the axes. The structure is VASP's relaxed one, with no thermal motion, so the temperature enters only by the Fermi function. Spin–orbit coupling, localisation beyond the cell, and a real sample's impurities, voids and surfaces are left out.", "known_error": "It narrowly missed our bar on 93 measured amorphous metals with under 40% of Mn, Fe and Co. It was about 10% low on average, and the root-mean-square error of the logarithm was 26% (32% among films), against 53% for one constant. By a split made afterwards, the 71 that are based on transition metals give 21% against 28%, with 83% of clearly different pairs in the right order, where our bar is 85%. All ten that measure over 300 µΩ cm came out at 0.4 to 0.7 of that. Only one of the 93 held nitrogen, and none was a boride or phosphide of an early transition metal.", "at_300_k_microohm_cm": 155.0, "at_other_broadenings_microohm_cm": {"0.05 eV": 158.0, "0.2 eV": 157.0, "0.4 eV": 152.0}, "notes_on_the_results": {"cautions": ["Among the checked alloys that were calculated at 100 to 200 µΩ cm, one constant did as well as this method (22%), so a small difference from another such alloy may not be real."]}}, "density_of_states": {"method": "Our sums over the same levels, in r²SCAN without spin, by our plane-wave PAW DFT code, each broadened by exp(−x²/s²) with s = 0.15 eV, and counting both spins.", "known_error": "It wasn't checked against measurements. A measured Sommerfeld coefficient is larger than the bare one, by the electrons' coupling to vibrations and spins.", "at_the_fermi_level_per_ev_and_atom": 0.57}, "run_times": ["r²SCAN ground state and Kubo–Greenwood sums in our DFT code (100 atoms): 277 s on 16 vCPUs (AMD EPYC)."]}